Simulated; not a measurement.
{"formula": "Sb2S6O21", "space_group": "P-1", "property": "effective masses", "method": {"name": "r²SCAN+rVV10 without spin–orbit coupling or phonons, as the bare bands' conductivity masses, averaged over each edge's carriers at 300 K", "program": "The DFT code and BoltzTraP2 26.3.1"}, "notes": ["A carrier's mass is the harmonic mean over directions.", "The distance to the next band is the least at one k-point, among the states within 0.1 eV of the edge.", "Spin–orbit coupling on its heavy atoms can change the masses markedly.", "Coordinates of k are in the reciprocal axes of the conventional cell.", "The remaining notes are on the crystal's structure and ground state.", "The gap in r²SCAN+rVV10 is typically 20 to 30% too narrow, by our tests.", "With spin–orbit coupling a gap in r²SCAN+rVV10 is usually too narrow, so it needn't be nearer the real one than the gap without."], "caution": "Some of these results are doubtful; see the notes after them.", "values": {"electron_mass_mₑ": 3.5, "electron_masses_by_direction_mₑ": {"at 20° from a": 2.1, "at 9° from b": 4.2, "at 19° from the normal to the ab plane": 7.1}, "electron_mass_within_layers_mₑ": 2.9, "electron_density_of_states_mass_mₑ": 5.2, "effective_density_of_conduction_states_at_300_K_per_cm3": 2.9e+20, "conduction_bottom_at": "zone-boundary point k = (0, 0, 0.5)", "distance_to_the_next_conduction_band_eV": 0.0, "hole_mass_mₑ": 4.1, "hole_masses_by_direction_mₑ": {"at 5° from a": 2.3, "at 9° from the normal to the ab plane": 4.4, "at 9° from the normal to the ac plane": 17}, "hole_mass_within_layers_mₑ": 4.0, "hole_density_of_states_mass_mₑ": 3.9, "effective_density_of_valence_states_at_300_K_per_cm3": 1.9e+20, "valence_top_at": "zone-boundary point k = (0.5, 0.5, 0.5)", "distance_to_the_next_valence_band_eV": 0.01}, "structure": {"cell": {"a": 6.625, "b": 9.602, "c": 12.172, "alpha": 87.78, "beta": 83.79, "gamma": 83.77}, "sites": [["Sb", "2i", 0.211, 0.4079, 0.2856], ["Sb", "2i", 0.2356, 0.0819, 0.7436], ["S", "2i", 0.0878, 0.3231, 0.9243], ["S", "2i", 0.1097, 0.7005, 0.4563], ["S", "2i", 0.2863, 0.0247, 0.2078], ["S", "2i", 0.3464, 0.4357, 0.7556], ["S", "2i", 0.4301, 0.8091, 0.9096], ["S", "2i", 0.4722, 0.7721, 0.5469], ["O", "2i", 0.0026, 0.2937, 0.4357], ["O", "2i", 0.0548, 0.3405, 0.0404], ["O", "2i", 0.0667, 0.6255, 0.1454], ["O", "2i", 0.0818, 0.8239, 0.3876], ["O", "2i", 0.0891, 0.5694, 0.4009], ["O", "2i", 0.1129, 0.9655, 0.176], ["O", "2i", 0.1753, 0.1752, 0.8983], ["O", "2i", 0.2331, 0.5619, 0.7216], ["O", "2i", 0.2485, 0.1334, 0.2879], ["O", "2i", 0.272, 0.8993, 0.8556], ["O", "2i", 0.287, 0.4109, 0.8865], ["O", "2i", 0.299, 0.311, 0.7024], ["O", "2i", 0.3269, 0.8427, 0.6272], ["O", "2i", 0.3511, 0.6753, 0.4738], ["O", "2i", 0.3797, 0.7828, 0.0238], ["O", "2i", 0.3799, 0.092, 0.0929], ["O", "2i", 0.4093, 0.1442, 0.5287], ["O", "2i", 0.4009, 0.3499, 0.4057], ["O", "2i", 0.4305, 0.562, 0.2495], ["O", "2i", 0.448, 0.9139, 0.2375], ["O", "2i", 0.4889, 0.311, 0.1562]], "relaxed_in": "r²SCAN+rVV10", "starting_structure": "a measured one from the Crystallography Open Database"}, "ground_state": {"method": "r²SCAN+rVV10", "program": "dft", "energy_above_hull_meV_per_atom": 0, "magnetic_order": "none"}, "notes_on_the_results": {"notes": ["The remaining notes are on the crystal's structure and ground state.", "The ground state's band edges weren't searched for again with spin–orbit coupling, so its gap with that may be too wide."], "on_the_method": {"known_error": "We have no test on bands as narrow as its electrons' and holes', whose masses depend strongly on the functional, and whose real carriers often hop as small polarons."}}, "run_times": {"this_property": ["r²SCAN+rVV10 single point with band energies, 7 runs (58 atoms, 12 k-points): from 11 s (bands at 1 k-point) to 2.1 min (bands at 320 k-points) on 16 vCPUs (AMD EPYC), summing to 9.8 min.", "BoltzTraP2, band interpolation and Boltzmann transport (58 atoms, 12 bands, 659 irreducible k-points): 31 s on 4 vCPUs (AMD EPYC).", "Together these used 2.7 vCPU-hours."]}}